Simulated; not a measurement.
{"formula": "BeO", "space_group": "P4_2/mnm", "property": "effective masses", "method": {"name": "r²SCAN without spin–orbit coupling or phonons, as the bare bands' conductivity masses, averaged over each edge's carriers at 300 K", "program": "The DFT code and BoltzTraP2 26.3.1", "known_error": "In our tests against HSE06 with spin–orbit coupling, r²SCAN's mean masses were 8% off for the electrons of 12 semiconductors and 13% off for the holes of nine, which were mostly too light."}, "notes": ["A carrier's mass is the harmonic mean over directions.", "The distance to the next band is the least at one k-point, among the states within 0.1 eV of the edge.", "Coordinates of k are in the reciprocal axes of the conventional cell.", "The remaining notes are on the crystal's structure and ground state.", "A real form can lie above another if it is made at high pressure or temperature. DFT can also misrank two forms, as r²SCAN puts rutile above anatase, and hcp Co above bcc.", "The gap in r²SCAN is typically 20 to 30% too narrow, by our tests."], "caution": "The crystal's structure or ground state is in some doubt; see the notes after the results.", "structure": {"cell": {"a": 4.604, "c": 2.683}, "sites": [["Be", "4f", 0.1733, 0.1733, 0], ["O", "4g", 0.1888, 0.8112, 0]], "relaxed_in": "r²SCAN", "starting_structure": "a calculated one from the Materials Project"}, "values": {"electron_mass_mₑ": 0.59, "electron_masses_by_direction_mₑ": {"in the ab plane": 0.62, "along c": 0.55}, "electron_density_of_states_mass_mₑ": 0.58, "effective_density_of_conduction_states_at_300_K_per_cm3": 1.1e+19, "conduction_bottom_at": "Γ", "distance_to_the_next_conduction_band_eV": 3.45, "hole_mass_mₑ": 1.7, "hole_masses_by_direction_mₑ": {"in the ab plane": 1.4, "along c": 3.0}, "hole_density_of_states_mass_mₑ": 3.6, "effective_density_of_valence_states_at_300_K_per_cm3": 1.7e+20, "valence_top_at": "near k = (0.07, 0.07, 0.02)", "distance_to_the_next_valence_band_eV": 0.03}, "ground_state": {"method": "r²SCAN", "program": "dft", "energy_above_hull_meV_per_atom": 15, "magnetic_order": "none"}, "notes_on_the_results": {"notes": ["The remaining notes are on the crystal's structure and ground state.", "The crystal lies 15 meV per atom above another structure of this formula, a measured one (COD 9008861) in space group P6_3mc."]}, "run_times": {"this_property": ["r²SCAN single point with band energies, 7 runs (8 atoms, 160 k-points): from 2 s (bands at 1 k-point) to 9 s (bands at 100 k-points) on 4 vCPUs, summing to 36 s.", "BoltzTraP2, band interpolation and Boltzmann transport (8 atoms, 5 bands, 636 irreducible k-points): 49 s on 4 vCPUs (AMD EPYC).", "Together these used 5.7 vCPU-minutes."]}}